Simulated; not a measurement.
{"formula": "K2TeO3", "space_group": "P-3", "property": "point defect", "of": {"defect": "Te on K's site", "site": ["K", "1b", 0, 0, 0.5]}, "method": {"name": "HSE06 supercell at one k-point, with the atoms held where r²SCAN left them after a search in PBEsol, and corrected for its size", "program": "VASP 6.6.1, with our DFT code for the band gap and the permittivities, and pydefect 0.10.1 for the correction"}, "notes": ["VASP then ran HSE06 on seven of the defect's structures and on the perfect cell, with the atoms held. Those are the states that were stable in r²SCAN or might become so, and the hybrid hasn't tested any other charge. The valence-band top is the perfect cell's highest level, moved by r²SCAN's step from its k-point to the true top, and the gap of 4.8 eV is HSE06's by our DFT code. These values leave out spin–orbit coupling, which hardly changes the ground state's gap.", "Only the nearest neighbours are listed, so longer bonds may be left out.", "The remaining notes are on the crystal's structure and ground state.", "The gap in r²SCAN is typically 20 to 30% too narrow, by our tests."], "caution": "Some of these results are doubtful; see the notes after them.", "values": {"host_band_gap_eV": 4.76, "stable_charges": [3, 1, -1, -2, -3], "transition_levels": [{"charges": "+3/+1", "above_valence_band_eV": 1.52, "below_conduction_band_eV": 3.23}, {"charges": "+1/-1", "above_valence_band_eV": 2.46, "below_conduction_band_eV": 2.29}, {"charges": "-1/-2", "above_valence_band_eV": 3.84, "below_conduction_band_eV": 0.91}, {"charges": "-2/-3", "above_valence_band_eV": 4.17, "below_conduction_band_eV": 0.59}]}, "structure": {"cell": {"a": 6.293, "c": 7.045}, "sites": [["K", "1a", 0, 0, 0], ["K", "1b", 0, 0, 0.5], ["K", "2d", "1/3", "2/3", 0.1211], ["Te", "2d", "1/3", "2/3", 0.6419], ["O", "6g", 0.1058, 0.3792, 0.7635]], "relaxed_in": "r²SCAN", "starting_structure": "a measured one from the Crystallography Open Database"}, "ground_state": {"method": "r²SCAN", "program": "our DFT code", "energy_above_hull_meV_per_atom": 0, "magnetic_order": "none"}, "notes_on_the_results": {"notes": ["Charges from +3 to −3 were calculated, in a supercell of 72 atoms whose images lie 10.9 Å apart. There, at one mean-value k-point, away from Γ, VASP relaxed 27 defect structures with PBEsol, and then, with r²SCAN, the best at each charge that the defect held. A relaxation stops, often at its first step in the second functional, once it is predicted to gain under 4 meV more in the first or 8 meV in the second, and that gain is counted. One that runs out of steps may have up to 50 meV left. The size correction (after Kumagai and Oba) uses a static permittivity of 5.6 to 7.1 by axis. Of two sites it is on the one that is lowest at a charge of +3, by 0.46 eV in PBEsol. Its other charges were started only there, and on another site its levels may differ.", "As the Fermi level rises through the gap, the defect's charge goes from +3 to +1, then −1, then −2, then −3. (+3/+1) lies 1.52 eV above the valence-band top and 3.23 eV below the conduction-band bottom. It takes more than one electron at once (negative U), and there the charge +2 lies 0.44 eV higher. (+1/−1) lies 2.46 eV above the valence-band top and 2.29 eV below the conduction-band bottom. It takes more than one electron at once (negative U), and there the charge 0 lies 0.28 eV higher. (−1/−2) lies 3.84 eV above the valence-band top and 0.91 eV below the conduction-band bottom. (−2/−3) lies 4.17 eV above the valence-band top and 0.59 eV below the conduction-band bottom.", "Counting from the valence-band top, the study from r²SCAN's energies, in the same gap, has (+3/+1) at 1.46 eV; (+1/−1) at 2.40 eV; (−1/−2) at 3.72 eV; (−2/−3) at 4.17 eV.", "At a charge of +3, it has 6 O at 2.06 to 2.36 Å, where K had 6 O at 2.83 Å, and 9 O atoms have moved 0.6 to 0.8 Å towards the defect's site. At a charge of +1, it has 4 O at 2.26 to 2.29 Å, where K had 6 O at 2.83 Å (of which 2 O are now 3.60 Å away), and 2 O atoms have moved 0.8 Å away from the defect's site. At a charge of −1, it has 2 O at 2.35 Å, where K had 6 O at 2.83 Å (of which 4 O are now 3.68 to 4.13 Å away), and lies 1.2 Å off the site, and 3 O atoms have moved 0.6 to 0.7 Å off their sites. At a charge of −2, with one unpaired electron and 72% of the atoms' spin on one Te, it has 4 O at 3.04 to 3.67 Å, 3 Te at 3.41 to 3.63 Å and 2 K at 3.45 to 3.48 Å, where K had 6 O at 2.83 Å, 2 K at 3.52 Å and 1 Te at 3.77 Å (of which 2 O are now 3.73 Å away), and lies 0.5 Å off the site, and 3 O atoms have moved 0.7 to 0.9 Å off their sites. At a charge of −3, it has 3 K at 3.32 to 4.00 Å, 4 Te at 3.50 to 3.81 Å and 6 O at 3.51 to 3.85 Å, where K had 6 O at 2.83 Å, 2 K at 3.52 Å and 2 Te at 3.77 Å, and lies 0.4 Å off the site, and 2 O atoms have moved 1.1 Å away from the defect's site.", "It didn't settle on every site, so a lower one may have been missed.", "In the study in r²SCAN, the last electron at a charge of −3 is bound hardly more deeply, if at all, than one that traps itself in the perfect crystal, which gains 0.63 eV with its self-interaction avoided. So it may belong or pass to the host, and that charge may not be stable. HSE06 often makes so wide a gap too narrow, by a few tenths of an eV or, in the widest, by over 2 eV, so levels may lie further from one edge or both than is given, and one just inside the true gap may be missed.", "Another form of this crystal is 3 meV per atom lower, so this one may be unstable to a distortion that this supercell can't hold."], "on_the_method": {"known_error": "This sort of defect wasn't checked systematically, but donors' levels deeper than 0.1 eV were 0.3 eV from measured ones on average, and anion vacancies' 0.5 eV."}}, "run_times": {"this_property": ["Our DFT code, r²SCAN single point (12 atoms, 4×4×4 k-mesh): 8 s on 4 vCPUs (AMD EPYC).", "Our DFT code, HSE06 single point with band energies (12 atoms, 3×3×3 k-mesh, bands at 3 k-points): 43 s on 16 vCPUs (AMD EPYC).", "Our DFT code, r²SCAN single point with band energies (12 atoms, 81 k-points, bands at 4 k-points): 9 s on 4 vCPUs (AMD EPYC).", "Our DFT code, r²SCAN DFPT Γ-point phonons, permittivity and Born charges with their ground state (12 atoms, 4×4×4 k-mesh, further k-points of its own for the field's response): 24 s on 16 vCPUs (AMD EPYC).", "pydefect, finite-size charge corrections, 36 runs: 2 to 3 s each on 4 vCPUs, summing to 83 s.", "Its runs, timed or not, include those on the perfect crystal, and the semilocal search for the defect's structures."]}}